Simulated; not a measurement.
{"formula": "FeNi3", "space_group": "Pm-3m", "property": "core-level shift in X-ray photoemission", "of": {"line": "Fe 2p", "reference": "LaFePO, in space group 129"}, "method": {"name": "r²SCAN without spin–orbit coupling, with a core electron lifted to the Fermi level on one atom in a supercell of 64 atoms, and the valence electrons relaxed (ΔSCF). Our own script subtracts the reference crystal's result", "program": "VASP 6.6.1", "known_error": "Our only tests on magnets were ten lines of Fe, Co, Ni, NiO, Co₃Sn₂S₂, CuBi₂O₄ and VN (to which r²SCAN gives moments), of which divalent Cu's lay 1.5 eV below the measured one, and the others from 0.7 below to 0.4 above, while in ionic oxides without moments most lines were about 1 eV too high."}, "notes": ["A positive shift is a higher binding energy than the reference's. The initial-state part is from the level's depth in the ground state, and the screening part is positive where the hole is screened less well than in the reference. Satellites, vibrations and surfaces are left out.", "The level's depth is from the crystal's own cell, and the screening part from two runs of the supercell with the same settings, with the hole and without. There the hole's atom is a species of its own, and the others may have softer PAW files.", "The reference was calculated at its structure as relaxed in r²SCAN.", "The remaining notes are on the crystal's structure and ground state.", "r²SCAN can give a metal moments that are too large, or that the real one lacks, and can choose the wrong order."], "caution": "Some of these results are doubtful; see the notes after them.", "values": {"binding_energy_from_the_fermi_level_eV": 708.15, "binding_energy_shift_eV": 1.35, "initial_state_part_eV": 1.24, "screening_part_eV": 0.11, "counted_from": "the Fermi level", "reference_counted_from": "the Fermi level"}, "structure": {"cell": {"a": 3.514}, "sites": [["Fe", "1a", 0, 0, 0], ["Ni", "3c", 0, 0.5, 0.5]], "relaxed_in": "r²SCAN", "starting_structure": "a measured one from the Crystallography Open Database"}, "ground_state": {"method": "r²SCAN", "program": "our DFT code", "energy_above_hull_meV_per_atom": 0, "magnetic_order": "ferromagnetic"}, "notes_on_the_results": {"notes": ["The spins were started in the crystal's ferromagnetic order. The reference, LaFePO, is calculated with no moments allowed, so any shift includes what the moments themselves do. The calculated moment on Fe, if it is real, would split the line into a multiplet. That is left out, since the level is averaged over both spins, so a spectrum's tallest peak may lie elsewhere. The hole changes its atom's valence moment from 3.2 to 2.0 μB. A real line then has satellites, and this is the energy of its best screened part."]}, "run_times": {"this_property": ["VASP, r²SCAN ground state with its core levels, 2 runs: 1.8 min (4 atoms, 5,324 k-points, spin-polarised) and 13 min (8 atoms, 648 k-points) on 16 vCPUs (AMD EPYC).", "VASP, r²SCAN ΔSCF core-level binding energy from a ground state and a core-hole run, 2 runs (64 atoms): 51 min (3×3×3 k-mesh) and 75 min (4×4×4 k-mesh, spin-polarised) on 16 vCPUs.", "Together these used 38 vCPU-hours.", "Its runs, timed or not, include those on its reference."]}}